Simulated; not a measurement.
{"formula": "KAs4O6(N3)", "space_group": "P6/mmm", "property": "electric field gradients and quadrupole couplings", "method": {"name": "r²SCAN", "program": "dft", "known_error": "In our tests on 74 crystals, 83 quadrupole couplings of various elements lay typically 10% from the measured ones, and within 25% four times in five, though small ones can be far off."}, "notes": ["The gradients are for atoms at rest. Vzz is the tensor's principal value of largest size. A coupling is the size of eQVzz/h, for the isotope's tabulated quadrupole moment Q (Stone, IAEA, INDC(NDS)-0833, 2021). A site's number counts its element's sites in the structure's order.", "The remaining notes are on the crystal's structure and ground state.", "r²SCAN makes azides too stable beside N₂. So an azide can seem stable though the real one would release energy by giving off N₂.", "The gap in r²SCAN is typically 20 to 30% too narrow, by our tests."], "caution": "Some of these results are doubtful; see the notes after them.", "structure": {"cell": {"a": 5.237, "c": 9.551}, "sites": [["K", "1a", 0, 0, 0], ["As", "4h", "1/3", "2/3", 0.2714], ["O", "6i", 0.5, 0, 0.1698], ["N", "1b", 0, 0, 0.5], ["N", "2e", 0, 0, 0.3767]], "relaxed_in": "r²SCAN", "starting_structure": "a measured one from the Crystallography Open Database"}, "values": {"sites": {"K": {"Vzz_1e21_V_per_m2": 0.94, "asymmetry": 0.0, "isotope": "39K", "quadrupole_coupling_size_MHz": 1.36, "highest_NQR_line_MHz": 0.682}, "As": {"Vzz_1e21_V_per_m2": -26.1, "asymmetry": 0.0, "Vzz_axis": "along c", "isotope": "75As", "quadrupole_coupling_size_MHz": 196, "highest_NQR_line_MHz": 98.1}, "O": {"Vzz_1e21_V_per_m2": 10.4, "asymmetry": 0.94, "isotope": "17O", "quadrupole_coupling_size_MHz": 6.44, "highest_NQR_line_MHz": 1.72}, "N1": {"Vzz_1e21_V_per_m2": -1.21, "asymmetry": 0.0, "isotope": "14N", "quadrupole_coupling_size_MHz": 0.597, "highest_NQR_line_MHz": 0.448}, "N2": {"Vzz_1e21_V_per_m2": 3.75, "asymmetry": 0.0, "isotope": "14N", "quadrupole_coupling_size_MHz": 1.85, "highest_NQR_line_MHz": 1.39}}}, "ground_state": {"method": "r²SCAN", "program": "dft", "energy_above_hull_meV_per_atom": 99, "magnetic_order": "none"}, "notes_on_the_results": {"notes": ["By Löwdin's projections, As's p orbital along the axis of Vzz holds 0.98 electrons, and the two across it 0.59 each on average. These counts move charge from anions to cations, so they compare only between sites with like neighbours, and to about 0.03 electron. In our tests such counts followed large changes of a gradient, but not always those of about 10%.", "Where the asymmetry is near 1, Vzz's sign and axis say little."]}, "run_times": {"this_property": ["r²SCAN single point with electric field gradients (14 atoms, 196 k-points): 9 s on 4 vCPUs (AMD EPYC).", "r²SCAN single point (14 atoms, 196 k-points): 12 s on 4 vCPUs (AMD EPYC).", "Together these used 84 vCPU-seconds."]}}